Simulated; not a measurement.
{"formula": "CuSn2Sb3", "space_group": "Cc", "property": "Mössbauer parameters", "of": {"nucleus": "119Sn"}, "method": {"name": "r²SCAN+rVV10", "program": "dft", "known_error": "In our tests its isomer shifts missed 27 measured ones by 0.12 mm/s on average, and its splittings were typically a quarter off, and too large for tin(II)."}, "notes": ["The parameters are for atoms at rest. Velocities are for the γ ray of 23.87 keV. The splitting has the sign of eQVzz, for the excited level's tabulated quadrupole moment Q of −132 mb (Stone, IAEA, INDC(NDS)-0833, 2021). A site's number counts its element's sites in the structure's order.", "The isomer shift is against CaSnO₃ or SnO₂, from the density at the nucleus by a straight line that is fitted to the measured shifts of 27 sites. How well it ranks similar crystals hasn't been tested.", "Spin–orbit coupling is left out, which can move the gradients at and beside Sn and Sb. In our tests it moved some heavy elements' by next to nothing, and Bi's in Bi₂Se₃ by over half."], "values": {"sites": {"Sn1": {"isomer_shift_mm_per_s": 2.1, "quadrupole_splitting_mm_per_s": 0.45, "Vzz_1e21_V_per_m2": -5.4, "asymmetry": 0.14, "Vzz_axis": "towards a neighbouring Sb"}, "Sn2": {"isomer_shift_mm_per_s": 2.11, "quadrupole_splitting_mm_per_s": 0.49, "Vzz_1e21_V_per_m2": -5.86, "asymmetry": 0.17, "Vzz_axis": "towards a neighbouring Sb"}}, "mean_isomer_shift_mm_per_s": 2.1}, "structure": {"cell": {"a": 7.728, "b": 13.352, "c": 7.716, "beta": 109.68}, "sites": [["Cu", "4a", 0, 0.0805, 0], ["Sn", "4a", 0.0046, 0.2453, 0.5131], ["Sn", "4a", 0.023, 0.4178, 0.0136], ["Sb", "4a", 0.3488, 0.0826, 0.1227], ["Sb", "4a", 0.3939, 0.2642, 0.6215], ["Sb", "4a", 0.4093, 0.4332, 0.1558]], "relaxed_in": "r²SCAN+rVV10", "starting_structure": "a calculated one from the Alexandria database"}, "ground_state": {"method": "r²SCAN+rVV10", "program": "dft", "energy_above_hull_meV_per_atom": 39, "magnetic_order": "none"}, "notes_on_the_results": {"notes": ["By Löwdin's projections, Sn1's valence shell holds 1.44 s and 2.44 p electrons, of which the p orbital along the axis of Vzz holds 0.84 electrons, and the two across it 0.80 each on average; Sn2's valence shell holds 1.45 s and 2.43 p electrons, of which the p orbital along the axis of Vzz holds 0.84 electrons, and the two across it 0.80 each on average. These counts move charge from anions to cations, so they compare only between sites with like neighbours, and to about 0.03 electron. In our tests an imbalance of under 0.2 electron followed the gradient poorly. In a few test crystals an s electron was worth about +3.6 mm/s of shift, and a p electron −0.4."]}, "run_times": {"this_property": ["r²SCAN+rVV10 single point with electric field gradients, 2 runs (12 atoms): 26 s (252 k-points) and 58 s (525 k-points) on 16 vCPUs (AMD EPYC).", "r²SCAN+rVV10 single point (12 atoms, 252 k-points): 42 s on 16 vCPUs (AMD EPYC).", "Together these used 34 vCPU-minutes."]}}